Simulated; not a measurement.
{"material": "amorphous SiO₂/largely crystalline HfO₂ with an oxide layer of 75% Nb and 25% Te", "family": "dipole layers between amorphous silica and largely crystalline hafnia", "design": {"dopant": "Te", "codopant": "Nb", "share": 75}, "added_cations_1e14_per_cm2": {"Nb": 5.44, "Te": 1.81}, "method": "Learned potentials made this structure. NEP89 quenched the two films, and PET-MAD relaxed them, and then, with every mass set to 25 u, melted the middle of the stack at 5000 K, held it at 3200 K for 4.5 ps, cooled it to 1400 K in 9 ps and then to 100 K, and relaxed it. r²SCAN at 500 eV (PAW, Γ point, dipole correction) then relaxed it for up to 12 steps, towards 0.12 eV/Å. Atoms tagged 0 stayed where the potentials put them, and those tagged 2 moved as one body. The undoped stacks' and crystalline oxides' values were calculated beforehand in the DFT code, with the same PAW files. A threshold shift is the vacuum step of a blank, which is the same stack with a layer of HfO₂, less this stack's.", "check_against_measurements": "This method missed its check: for six elements, differences between mean shifts were 0.32 V off, where 0.25 was allowed and predicting no change gives 0.44. That supports a large change's direction, and not its size. The other quantities are unchecked. No measured shift was compared for Nb. No measured shift was compared for Te.", "limits": "There is no silicon channel, gate metal or fixed charge, and the layer was put at the interface by hand. The potentials have no explicit long-range electrostatics. PET-MAD's energies favour large dipoles more than r²SCAN's do, so it probably exaggerates differences between layers. The slab's free faces can set its gap. The melt's height is fixed by an assumed volume for each oxide, which the added thickness mostly repeats.", "note": "This is one small glass. Its step scatters from glass to glass by 0.6 to 1.2 V, depending on the layer, so only the mean of many is a prediction. A state's shares are as the DFT code divides it among the atoms, and another division would give other shares.", "zero_of_the_shifts": "The blank only adds HfO₂ to HfO₂, which should shift nothing, yet its vacuum step lies 0.26 ± 0.05 V from that of the stack with no layer, for an unknown cause. So the zero of these shifts is unsure by about that much, and those from the blank were mostly more negative than the measured ones.", "threshold_shift_of_all_cells_V": {"mean": -0.487, "standard_error": 0.064, "cells": 126, "mean_from_the_stack_with_no_layer": -0.21}, "r2SCAN": {"vacuum_step_hafnia_less_silica_eV": -0.859, "slab_gap_eV": 3.534, "highest_filled_state_shares": {"Si": 0.0, "O": 0.95, "Hf": 0.05, "Nb": 0.0, "Te": 0.0}, "lowest_empty_state_shares": {"Si": 0.0, "O": 0.34, "Hf": 0.04, "Nb": 0.55, "Te": 0.07}, "threshold_shift_V": -1.163, "largest_force_left_eV_per_angstrom": 0.077, "dopants": {"Nb": {"effective_coordination_number": 4.97, "oxygen_bond_angstrom": 1.938, "share_of_its_oxygens_on_Si": 0.15, "share_of_its_oxygens_on_Hf": 0.56}, "Te": {"effective_coordination_number": 3.49, "oxygen_bond_angstrom": 1.955, "share_of_its_oxygens_on_Si": 0.12, "share_of_its_oxygens_on_Hf": 0.38}}, "Si_O_Si_bridges": 44, "oxygens_on_one_Si": 7, "O_O_bonds": 0}, "structure_from_the_learned_potentials": {"cell_angstrom": [10.5, 10.5, 30.0], "elements": "Si O Si O Si O Si Si O O O Si O Si O O O Si O O O O Si O Si O O O O Si O O O O O O Si Si Si Si Si O O O O O Si O O O O O O O O O Si O O O Si Si O O O Si O Si O O Si Si O O Hf Hf O O Hf O Hf O O O O Hf Hf O Hf O Hf O O Hf O O O O O Hf O Hf O O O O Hf O O O O Hf O O Hf O O Hf Hf O O Hf O Hf Hf O Hf O O O Hf O O O Hf O O O O O O Hf Hf O Nb O O O O O O O Te O O O O Nb O Nb O Nb Nb O Te O Nb O O O O", "tags": "010100001111110111111101100110010010111010000111100000100001010011010010121221122121122112221112211121211111221211112211122212121221221222121222111111111111111111111111111", "positions_angstrom": [[3.743, 9.258, 7.33], [3.92, 4.06, 10.579], [0.996, 9.025, 6.488], [3.376, 1.499, 10.777], [5.669, 6.847, 7.496], [3.729, 0.395, 7.544], [1.188, 6.043, 6.169], [9.689, 3.949, 5.938], [8.39, 9.129, 12.844], [0.967, 1.847, 14.693], [7.719, 3.799, 13.033], [8.765, 1.279, 9.432], [1.264, 8.22, 10.709], [0.593, 3.098, 10.249], [6.398, 7.084, 8.921], [5.932, 8.258, 12.983], [3.44, 3.029, 12.913], [7.068, 5.108, 12.331], [0.285, 4.674, 10.001], [8.674, 0.197, 10.653], [5.429, 5.03, 12.572], [1.17, 2.635, 11.686], [3.985, 4.706, 6.29], [7.706, 1.143, 12.947], [2.554, 1.881, 12.147], [5.349, 4.508, 5.365], [6.988, 3.467, 7.198], [9.554, 2.515, 10.177], [2.272, 0.541, 12.995], [10.188, 5.199, 8.603], [9.614, 4.097, 7.565], [10.204, 0.369, 12.928], [8.946, 6.193, 8.888], [3.477, 3.138, 6.529], [0.23, 8.631, 17.467], [4.702, 2.614, 8.611], [4.619, 3.73, 12.013], [7.446, 7.92, 12.402], [3.474, 2.75, 9.717], [4.295, 1.884, 7.226], [6.8, 2.441, 13.11], [2.595, 9.152, 6.181], [4.532, 5.652, 7.541], [8.241, 4.316, 5.232], [0.747, 9.041, 8.099], [1.896, 2.845, 9.205], [0.631, 8.336, 15.936], [7.747, 7.793, 10.819], [9.914, 3.491, 16.237], [8.18, 1.117, 6.194], [0.695, 7.567, 5.822], [9.844, 1.242, 8.204], [0.072, 10.287, 6.0], [0.232, 5.026, 5.352], [0.995, 9.653, 15.002], [2.716, 5.594, 5.765], [6.854, 4.629, 6.047], [5.634, 1.477, 6.414], [7.288, 1.22, 8.605], [5.785, 2.587, 11.838], [9.772, 1.103, 6.552], [8.757, 0.101, 12.297], [5.046, 8.304, 6.993], [3.22, 8.6, 8.723], [7.312, 5.218, 10.714], [7.64, 6.537, 9.805], [6.85, 6.189, 6.557], [1.709, 8.561, 9.308], [0.929, 5.877, 7.78], [10.278, 2.436, 5.754], [0.948, 0.397, 13.941], [7.044, 1.832, 7.109], [9.478, 4.89, 21.077], [3.072, 3.148, 22.755], [5.392, 1.468, 19.531], [1.823, 6.64, 24.341], [5.926, 4.895, 24.765], [7.739, 6.426, 12.992], [2.818, 10.139, 20.682], [0.677, 4.891, 24.768], [1.824, 3.142, 24.341], [4.214, 1.296, 21.167], [8.321, 3.142, 22.756], [6.907, 1.446, 20.911], [3.906, 4.609, 15.119], [9.735, 8.39, 23.237], [7.073, 3.143, 24.342], [4.135, 10.254, 19.131], [2.601, 3.189, 20.693], [0.679, 8.391, 24.762], [4.486, 8.394, 23.237], [5.6, 10.144, 22.952], [4.211, 5.045, 20.998], [5.409, 4.85, 19.35], [8.888, 2.084, 18.903], [0.678, 1.393, 24.764], [8.32, 6.646, 22.755], [9.481, 1.398, 21.157], [4.287, 7.151, 15.353], [3.236, 5.992, 16.685], [3.12, 4.896, 24.713], [7.971, 6.667, 20.61], [0.349, 6.639, 22.952], [1.868, 4.496, 16.957], [6.881, 7.179, 15.451], [9.461, 10.028, 19.253], [8.064, 10.19, 20.671], [6.496, 6.634, 19.04], [0.351, 3.143, 22.951], [3.07, 10.142, 22.754], [1.796, 7.241, 15.993], [9.736, 4.891, 23.238], [1.682, 5.025, 20.89], [6.944, 4.867, 20.802], [0.217, 1.232, 19.433], [1.634, 8.361, 20.906], [8.37, 1.396, 24.713], [1.822, 10.141, 24.338], [5.436, 8.4, 19.246], [1.701, 1.364, 20.89], [3.347, 2.17, 16.198], [9.736, 1.393, 23.238], [5.928, 1.393, 24.767], [7.072, 6.644, 24.34], [8.093, 3.139, 20.542], [3.12, 8.393, 24.712], [2.82, 6.687, 20.565], [3.12, 1.394, 24.706], [9.475, 8.413, 21.119], [8.367, 4.894, 24.71], [4.486, 4.894, 23.238], [0.901, 3.224, 19.394], [8.371, 8.393, 24.713], [8.32, 10.144, 22.756], [0.153, 5.114, 19.442], [5.6, 3.143, 22.953], [3.071, 6.643, 22.755], [5.929, 8.396, 24.764], [1.346, 6.736, 19.047], [0.347, 10.142, 22.952], [3.935, 6.758, 18.756], [4.488, 1.393, 23.236], [7.074, 10.143, 24.342], [5.599, 6.645, 22.95], [0.23, 8.447, 19.436], [4.012, 3.047, 19.303], [8.865, 4.49, 18.566], [6.837, 9.841, 15.242], [5.43, 1.154, 17.159], [4.23, 10.002, 14.967], [6.562, 3.128, 19.003], [6.914, 8.447, 20.737], [3.841, 0.039, 16.767], [0.921, 1.473, 17.463], [1.426, 10.048, 19.2], [5.85, 2.468, 14.435], [6.912, 3.768, 16.368], [5.437, 8.436, 14.822], [9.698, 7.736, 15.295], [8.394, 3.159, 17.275], [8.001, 8.663, 17.42], [1.258, 2.787, 16.31], [7.129, 10.337, 16.956], [6.674, 10.261, 19.006], [8.385, 7.044, 16.525], [8.23, 1.244, 16.625], [4.921, 3.36, 15.89], [5.212, 9.022, 17.142], [9.385, 6.893, 19.175], [4.223, 8.353, 20.952], [4.775, 4.683, 17.393]]}, "structure_after_r2SCAN": {"cell_angstrom": [10.5, 10.5, 30.0], "elements": "Si O Si O Si O Si Si O O O Si O Si O O O Si O O O O Si O Si O O O O Si O O O O O O Si Si Si Si Si O O O O O Si O O O O O O O O O Si O O O Si Si O O O Si O Si O O Si Si O O Hf Hf O O Hf O Hf O O O O Hf Hf O Hf O Hf O O Hf O O O O O Hf O Hf O O O O Hf O O O O Hf O O Hf O O Hf Hf O O Hf O Hf Hf O Hf O O O Hf O O O Hf O O O O O O Hf Hf O Nb O O O O O O O Te O O O O Nb O Nb O Nb Nb O Te O Nb O O O O", "tags": "010100001111110111111101100110010010111010000111100000100001010011010010121221122121122112221112211121211111221211112211122212121221221222121222111111111111111111111111111", "positions_angstrom": [[3.743, 9.258, 7.33], [4.006, 4.118, 10.573], [0.996, 9.025, 6.488], [3.437, 1.583, 10.809], [5.669, 6.847, 7.496], [3.729, 0.395, 7.544], [1.188, 6.043, 6.169], [9.689, 3.949, 5.938], [8.613, 9.17, 12.818], [1.125, 2.034, 14.723], [7.849, 3.882, 12.966], [8.78, 1.305, 9.437], [1.26, 8.256, 10.718], [0.63, 3.14, 10.265], [6.398, 7.084, 8.921], [6.116, 8.514, 12.984], [3.518, 3.148, 12.928], [7.152, 5.197, 12.329], [0.3, 4.705, 10.004], [8.749, 0.242, 10.67], [5.52, 5.105, 12.567], [1.235, 2.727, 11.704], [3.985, 4.706, 6.29], [7.776, 1.199, 12.93], [2.63, 1.994, 12.175], [5.349, 4.508, 5.365], [6.988, 3.467, 7.198], [9.6, 2.539, 10.166], [2.363, 0.656, 13.019], [10.188, 5.199, 8.603], [9.614, 4.097, 7.565], [10.291, 0.545, 12.984], [8.946, 6.193, 8.888], [3.477, 3.138, 6.529], [0.511, 9.004, 17.547], [4.702, 2.614, 8.611], [4.706, 3.811, 12.016], [7.577, 8.027, 12.387], [3.515, 2.812, 9.734], [4.295, 1.884, 7.226], [6.924, 2.536, 13.104], [2.595, 9.152, 6.181], [4.532, 5.652, 7.541], [8.241, 4.316, 5.232], [0.747, 9.041, 8.099], [1.936, 2.893, 9.22], [0.869, 8.582, 16.042], [7.792, 7.863, 10.792], [10.184, 3.83, 16.23], [8.18, 1.117, 6.194], [0.695, 7.567, 5.822], [9.844, 1.242, 8.204], [0.072, 10.287, 6.0], [0.232, 5.026, 5.352], [1.136, 9.863, 15.046], [2.716, 5.594, 5.765], [6.854, 4.629, 6.047], [5.634, 1.477, 6.414], [7.288, 1.22, 8.605], [5.857, 2.651, 11.87], [9.772, 1.103, 6.552], [8.877, 0.183, 12.318], [5.046, 8.304, 6.993], [3.22, 8.6, 8.723], [7.36, 5.28, 10.715], [7.661, 6.588, 9.802], [6.85, 6.189, 6.557], [1.712, 8.581, 9.317], [0.929, 5.877, 7.78], [10.278, 2.436, 5.754], [1.052, 0.583, 13.985], [7.044, 1.832, 7.109], [9.738, 5.292, 21.104], [3.343, 3.566, 22.792], [5.67, 1.876, 19.549], [2.094, 7.058, 24.378], [6.198, 5.312, 24.802], [7.789, 6.528, 12.988], [3.1, 10.555, 20.72], [0.948, 5.308, 24.805], [2.095, 3.56, 24.378], [4.489, 1.712, 21.193], [8.592, 3.559, 22.793], [7.174, 1.856, 20.94], [4.235, 4.891, 15.113], [10.006, 8.808, 23.274], [7.344, 3.56, 24.379], [4.408, 10.658, 19.16], [2.887, 3.6, 20.738], [0.95, 8.808, 24.799], [4.757, 8.812, 23.274], [5.872, 10.562, 22.989], [4.488, 5.446, 21.043], [5.675, 5.257, 19.372], [9.182, 2.514, 18.948], [0.95, 1.81, 24.801], [8.592, 7.063, 22.792], [9.75, 1.82, 21.191], [4.566, 7.494, 15.38], [3.548, 6.284, 16.675], [3.391, 5.314, 24.751], [8.244, 7.067, 20.643], [0.62, 7.056, 22.989], [2.169, 4.797, 16.873], [7.181, 7.604, 15.446], [9.746, 10.451, 19.303], [8.339, 10.608, 20.703], [6.793, 7.04, 19.051], [0.622, 3.56, 22.988], [3.341, 10.559, 22.791], [2.086, 7.55, 16.114], [10.007, 5.308, 23.275], [1.95, 5.429, 20.957], [7.211, 5.268, 20.811], [0.506, 1.653, 19.478], [1.912, 8.771, 20.955], [8.642, 1.814, 24.75], [2.093, 10.558, 24.376], [5.715, 8.8, 19.289], [1.976, 1.778, 20.937], [3.583, 2.469, 16.187], [10.007, 1.811, 23.275], [6.199, 1.81, 24.804], [7.343, 7.061, 24.377], [8.36, 3.533, 20.582], [3.392, 8.81, 24.749], [3.098, 7.08, 20.612], [3.391, 1.812, 24.744], [9.752, 8.813, 21.149], [8.638, 5.311, 24.747], [4.757, 5.312, 23.275], [1.216, 3.638, 19.421], [8.642, 8.811, 24.751], [8.591, 10.562, 22.793], [0.433, 5.507, 19.494], [5.871, 3.561, 22.99], [3.342, 7.061, 22.792], [6.2, 8.813, 24.801], [1.621, 7.131, 19.116], [0.618, 10.559, 22.989], [4.231, 7.087, 18.8], [4.759, 1.81, 23.273], [7.345, 10.561, 24.38], [5.871, 7.062, 22.987], [0.515, 8.855, 19.501], [4.295, 3.463, 19.346], [9.168, 4.908, 18.543], [7.093, 10.208, 15.266], [5.669, 1.537, 17.188], [4.506, 10.35, 14.998], [6.852, 3.528, 19.009], [7.194, 8.853, 20.76], [4.09, 0.401, 16.784], [1.196, 1.86, 17.502], [1.71, 10.462, 19.245], [6.056, 2.659, 14.476], [7.197, 4.095, 16.334], [5.702, 8.781, 14.827], [9.964, 7.875, 15.478], [8.68, 3.542, 17.295], [8.283, 9.043, 17.467], [1.521, 3.094, 16.268], [7.387, 10.693, 16.985], [6.948, 10.667, 19.044], [8.561, 7.36, 16.664], [8.486, 1.606, 16.713], [5.223, 3.644, 15.924], [5.495, 9.418, 17.183], [9.651, 7.292, 19.206], [4.501, 8.758, 20.982], [5.072, 5.005, 17.407]]}, "run_times": ["melt and quench of 2 cells with the learned potential PET-MAD, 64 runs (171 atoms): 3,088 to 7,959 s each on 4 vCPUs (AMD EPYC, Intel Xeon).", "r²SCAN relaxation, 128 runs (171 atoms): 127 to 1,144 s each on 16 vCPUs (AMD EPYC, Intel Xeon).", "HSE06 single point, 4 runs (171 atoms): 452 to 833 s each on 16 vCPUs (AMD EPYC, Intel Xeon)."]}